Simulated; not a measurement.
{"material": "OsO₂ on AlN(000-1)", "family": "contacts to nitride semiconductors", "design": {"semiconductor": "AlN", "face": "(000-1)", "contact": "OsO2"}, "name": "OsO₂ on AlN(000-1)", "semiconductor": "AlN", "semiconductor_face": "(000-1)", "contact": "OsO2", "contact_structure": "relaxed from COD 9007542", "contact_space_group": "P4_2/mnm", "spin": "none, so any magnetic order is left out", "terminating_element": null, "segregated_element": null, "method": "Periodic cells of alternating semiconductor and contact, each with two interfaces and its own orientation of the contact, which takes the strain. The learned potential PET-MAD chose each cell's endings and arrangement. Our DFT code then relaxed all but the semiconductor's middle in r²SCAN (PAW, 480 eV). A barrier joins r²SCAN's Fermi level to the bulk's HSE06 band edges through the electrostatic potential in that middle, with spin–orbit coupling in the valence edge. It is the named face's, and the interface energy is the mean of that face's and the opposite one's. The interface energy is against the bulk semiconductor and the strained contact, whose strain energy is the learned potential's, at the chemical potentials given, which are in the middle of any range that is left free, and against the pure element for any added atoms. That with no reservoir has each cell at the potentials that favour it least, of those that the two crystals allow. A relaxation has settled once its forces are under 0.12 eV/Å and the next step promises under 0.03 eV, or once they are under 0.35 eV/Å and two steps have gained under 0.03 eV.", "check_against_measurements": {"summary": "This method failed its comparison with measurements on such contacts. Against published electron barriers of 13 contacts on GaN and AlN, it was 1.16 eV off (root mean square), though studies of n-type and p-type layers differ by more than that among themselves. Within one study, the difference between two contacts was 1.00 eV off, which is worse than the 0.42 eV of predicting none. AlGaN₂, BN, most compounds and interface energies are unchecked. That comparison came before the search was made to favour stoichiometric faces, and a rerun of most of its cases was still worse than predicting none. The calculated gaps of GaN and AlN are 3.15 and 5.61 eV, against a measured 3.43 (Liu et al., MRS Proceedings) and 6.02 (Physical Review B 82, 075208, 2010). So these values are this method's, and aren't known to be a real contact's.", "properties": {}}, "notes": ["on this polar face the barrier is rough, as the potential's slope in the semiconductor's middle is followed in a straight line to the face", "every interface is clean and at 0 K; the search lets the outer 3 to 4 Å of each crystal mix, which for a reactive metal can take up most or all of the contact, as that may be only 11 Å thick", "the search is short and can miss the lowest arrangement, and the barriers have no image lowering or band bending", "the k-mesh is shifted to leave out the zone's centre, so states at a band's very edge aren't sampled; a negative barrier means that the Fermi level lies in the band, and its size is rough", "VASP supplied the band edges' small steps from the k-mesh to the true extrema, and the spin–orbit shift", "in choosing the cells, any more or less N than a stoichiometric face has was priced at whichever end of the semiconductor's range of chemical potentials favours it least", "the search could add or remove outer atoms, so the element that meets the contact needn't be the one that usually ends this face"], "caution": "Some of these results are doubtful; see the notes after them.", "electron_barrier_eV": 2.4, "hole_barrier_eV": 3.21, "hse06_band_gap_eV": 5.61, "interface_energy_J_per_m2": -3.59, "interface_energy_with_no_reservoir_J_per_m2": -0.45, "values_are": "means over the cells", "cells_without_a_result": 0, "barrier_standard_error_eV": 0.37, "barrier_standard_error_is": "from these cells' scatter", "chemical_potentials_against_the_elements_eV": {"Al": -1.63, "N": -1.63, "Os": -1.57, "O": -0.79}, "cells": [{"contact_face": "(101)", "contact_strains_percent": [4.3, -2.0], "area_angstrom2": 50.1, "formula": "Al62N54O40Os16", "electron_barrier_eV": 2.77, "hole_barrier_eV": 2.84, "interface_energy_J_per_m2": -3.21, "rough_electron_barrier_at_the_opposite_face_eV": 4.01, "k_mesh": [6, 4, 1], "largest_force_eV_per_angstrom": 0.093, "relaxation_settled": true, "thickest_mixed_layer_angstrom": 3.0, "contact_atoms": 56, "contact_atoms_over_3.6_angstrom_from_the_semiconductors": 19, "structure_from_the_learned_potential": {"lattice_angstrom": [[4.659, 2.69, 0.0], [-4.659, 8.069, 0.0], [2.487, 0.244, 36.259]], "species": ["O", "O", "O", "O", "Os", "Os", "Os", "Os", "O", "O", "O", "O", "Al", "O", "O", "O", "O", "Al", "Al", "Al", "Al", "Al", "Al", "N", "N", "N", "N", "N", "N", "Al", "Al", "Al", "Al", "Al", "Al", "N", "N", "N", "N", "N", "N", "Al", "Al", "Al", "Al", "Al", "Al", "N", "N", "N", "N", "N", "N", "Al", "Al", "Al", "Al", "Al", "Al", "N", "N", "N", "N", "N", "N", "Al", "Al", "Al", "Al", "Al", "Al", "N", "N", "N", "N", "N", "N", "Al", "Al", "Al", "Al", "Al", "Al", "N", "N", "N", "N", "N", "N", "Al", "Al", "Al", "Al", "Al", "Al", "N", "N", "N", "N", "N", "N", "Al", "Al", "Al", "Al", "Al", "Al", "N", "N", "N", "N", "N", "N", "Al", "Al", "Al", "Al", "Al", "Al", "N", "N", "N", "N", "N", "N", "Al", "Al", "Al", "Al", "Al", "Al", "O", "O", "O", "O", "O", "O", "O", "O", "O", "O", "Os", "O", "Os", "Os", "Al", "Os", "O", "O", "O", "O", "O", "Os", "Os", "Os", "Os", "O", "O", "O", "O", "O", "O", "O", "O", "Os", "Os", "Os", "Os", "O", "O", "O", "O"], "cartesian_positions_angstrom": [[-1.609, 6.671, -14.234], [0.386, 8.543, -14.202], [2.788, 4.581, -14.223], [0.659, 2.568, -14.044], [2.653, 2.781, -13.459], [-3.232, 7.338, -13.424], [-1.092, 3.558, -13.44], [0.172, 6.752, -13.373], [1.934, 6.801, -12.9], [-2.389, 9.0, -12.724], [-0.214, 5.082, -12.39], [4.48, 2.778, -12.342], [0.625, 1.72, -12.346], [1.692, 3.094, -11.772], [-0.896, 2.49, -11.805], [-2.801, 6.715, -11.688], [-0.15, 7.498, -11.624], [-1.572, 7.88, -10.476], [1.4, 8.12, -10.415], [-0.04, 5.4, -10.399], [-0.041, 10.69, -10.232], [-1.471, 2.708, -10.13], [1.619, 2.79, -10.02], [1.534, 0.89, -9.815], [1.56, 6.269, -9.798], [-0.112, 8.966, -9.636], [-1.58, 6.172, -9.642], [0.037, 3.669, -9.587], [3.192, 3.616, -9.555], [1.533, 6.294, -7.838], [-3.098, 8.932, -7.821], [-1.562, 6.251, -7.793], [-0.027, 8.95, -7.774], [0.002, 3.636, -7.722], [3.149, 3.598, -7.689], [1.561, 2.67, -7.203], [-1.574, 8.052, -7.177], [1.536, 8.059, -7.18], [-1.566, 2.721, -7.174], [-4.631, 8.058, -7.152], [0.013, 5.411, -7.146], [1.55, 8.065, -5.287], [-1.558, 8.063, -5.283], [3.097, 5.394, -5.274], [0.004, 5.395, -5.266], [0.014, -0.007, -5.265], [1.554, 2.678, -5.284], [-0.004, 8.959, -4.679], [1.556, 0.896, -4.672], [1.554, 6.281, -4.666], [-1.559, 6.274, -4.677], [3.106, 3.587, -4.695], [0.004, 3.587, -4.688], [0.0, 8.966, -2.781], [1.553, 0.897, -2.781], [1.553, 6.276, -2.781], [-1.553, 6.276, -2.781], [3.106, 3.586, -2.781], [0.0, 3.586, -2.781], [1.553, 8.069, -2.193], [-1.553, 8.069, -2.193], [3.106, 5.38, -2.193], [0.0, 5.38, -2.193], [0.0, 0.0, -2.193], [1.553, 2.69, -2.193], [1.553, 8.069, -0.294], [-1.553, 8.069, -0.294], [3.106, 5.38, -0.294], [0.0, 5.38, -0.294], [0.0, 0.0, -0.294], [1.553, 2.69, -0.294], [0.0, 8.966, 0.294], [1.553, 0.897, 0.294], [1.553, 6.276, 0.294], [-1.553, 6.276, 0.294], [3.106, 3.586, 0.294], [0.0, 3.586, 0.294], [0.0, 8.966, 2.193], [1.553, 0.897, 2.193], [1.553, 6.276, 2.193], [-1.553, 6.276, 2.193], [3.106, 3.586, 2.193], [0.0, 3.586, 2.193], [1.553, 8.069, 2.781], [-1.553, 8.069, 2.781], [3.106, 5.38, 2.781], [0.0, 5.38, 2.781], [0.0, 0.0, 2.781], [1.553, 2.69, 2.781], [1.552, 8.068, 4.673], [-1.553, 8.073, 4.679], [3.107, 5.378, 4.68], [0.0, 5.376, 4.677], [0.005, 0.002, 4.677], [1.554, 2.688, 4.682], [0.003, 8.968, 5.272], [1.554, 0.897, 5.289], [1.551, 6.276, 5.274], [-1.555, 6.275, 5.265], [3.11, 3.583, 5.274], [-0.0, 3.584, 5.281], [3.113, 3.581, 7.167], [0.009, 8.97, 7.162], [-1.556, 6.276, 7.15], [1.544, 6.274, 7.166], [-0.004, 3.583, 7.179], [1.558, 0.902, 7.193], [-1.534, 8.062, 7.758], [1.561, 2.705, 7.779], [-0.017, 5.382, 7.765], [3.091, 5.371, 7.763], [1.558, 8.069, 7.771], [0.004, 10.752, 7.791], [-1.517, 8.061, 9.637], [1.595, 2.726, 9.676], [-0.052, 5.379, 9.648], [3.068, 5.339, 9.649], [1.546, 8.062, 9.66], [-4.641, 8.067, 9.695], [1.615, 0.914, 10.198], [-0.042, 3.578, 10.212], [-1.585, 6.29, 10.32], [1.493, 6.269, 10.259], [3.156, 3.597, 10.359], [0.025, 8.93, 10.327], [1.818, 1.031, 12.034], [-0.325, 3.48, 12.031], [-1.708, 6.329, 12.214], [1.325, 6.16, 12.122], [3.558, 3.681, 12.461], [0.092, 8.985, 12.234], [-3.297, 7.496, 12.594], [0.477, 2.007, 12.542], [-0.128, 5.166, 12.512], [3.259, 1.926, 12.505], [2.787, 5.312, 12.532], [-2.912, 5.109, 12.746], [-0.813, 7.626, 13.017], [3.832, 3.474, 14.379], [0.806, 6.57, 14.703], [0.511, 9.091, 15.572], [-2.451, 5.242, 14.991], [-1.298, 3.556, 14.935], [-0.974, 7.274, 15.118], [0.12, 4.869, 15.338], [-4.225, 8.174, 15.427], [2.52, 4.471, 15.54], [-2.465, 8.471, 15.658], [-0.442, 7.095, 17.021], [2.181, 2.92, 16.9], [-2.296, 5.162, 16.934], [0.096, 0.981, 16.966], [0.712, 8.582, 17.706], [3.055, 4.516, 17.756], [-2.709, 9.244, 17.659], [-0.418, 5.196, 17.641], [-2.906, 7.446, 18.442], [-0.59, 3.4, 18.418], [-0.906, 9.335, 18.478], [1.41, 5.3, 18.439], [1.301, 7.953, 19.481], [3.682, 3.839, 19.611], [-0.692, 6.035, 19.522], [1.662, 1.982, 19.467], [-2.337, 6.78, 20.254], [0.007, 2.753, 20.237], [-1.167, 10.108, 20.289], [1.162, 6.148, 20.219], [-1.336, 8.322, 21.067], [1.006, 4.352, 20.96], [-3.932, 7.567, 21.032], [-1.662, 3.488, 21.034]]}, "structure_relaxed_in_r2scan": {"lattice_angstrom": [[4.659, 2.69, 0.0], [-4.659, 8.069, 0.0], [2.546, -0.076, 36.252]], "species": ["O", "O", "O", "O", "Os", "Os", "Os", "Os", "O", "O", "O", "O", "Al", "O", "O", "O", "O", "Al", "Al", "Al", "Al", "Al", "Al", "N", "N", "N", "N", "N", "N", "Al", "Al", "Al", "Al", "Al", "Al", "N", "N", "N", "N", "N", "N", "Al", "Al", "Al", "Al", "Al", "Al", "N", "N", "N", "N", "N", "N", "Al", "Al", "Al", "Al", "Al", "Al", "N", "N", "N", "N", "N", "N", "Al", "Al", "Al", "Al", "Al", "Al", "N", "N", "N", "N", "N", "N", "Al", "Al", "Al", "Al", "Al", "Al", "N", "N", "N", "N", "N", "N", "Al", "Al", "Al", "Al", "Al", "Al", "N", "N", "N", "N", "N", "N", "Al", "Al", "Al", "Al", "Al", "Al", "N", "N", "N", "N", "N", "N", "Al", "Al", "Al", "Al", "Al", "Al", "N", "N", "N", "N", "N", "N", "Al", "Al", "Al", "Al", "Al", "Al", "O", "O", "O", "O", "O", "O", "O", "O", "O", "O", "Os", "O", "Os", "Os", "Al", "Os", "O", "O", "O", "O", "O", "Os", "Os", "Os", "Os", "O", "O", "O", "O", "O", "O", "O", "O", "Os", "Os", "Os", "Os", "O", "O", "O", "O"], "cartesian_positions_angstrom": [[-1.613, 6.736, -14.239], [0.399, 8.603, -14.179], [2.767, 4.623, -14.212], [0.643, 2.658, -14.05], [2.639, 2.851, -13.45], [-3.234, 7.4, -13.41], [-1.09, 3.621, -13.452], [0.156, 6.794, -13.369], [1.92, 6.827, -12.963], [-2.417, 9.077, -12.835], [-0.236, 5.127, -12.375], [4.48, 2.812, -12.342], [0.58, 1.775, -12.356], [1.643, 3.106, -11.748], [-0.947, 2.505, -11.82], [-2.797, 6.726, -11.678], [-0.186, 7.576, -11.645], [-1.558, 7.866, -10.435], [1.402, 8.136, -10.407], [-0.039, 5.379, -10.386], [-0.033, 10.69, -10.232], [-1.481, 2.712, -10.133], [1.626, 2.789, -10.01], [1.546, 0.889, -9.814], [1.55, 6.275, -9.809], [-0.111, 8.972, -9.618], [-1.573, 6.157, -9.629], [0.035, 3.655, -9.579], [3.2, 3.619, -9.555], [1.532, 6.295, -7.836], [-3.095, 8.932, -7.812], [-1.561, 6.247, -7.781], [-0.025, 8.953, -7.761], [0.001, 3.632, -7.717], [3.15, 3.599, -7.688], [1.564, 2.671, -7.2], [-1.572, 8.05, -7.172], [1.536, 8.058, -7.174], [-1.567, 2.719, -7.172], [-4.63, 8.062, -7.148], [0.015, 5.407, -7.144], [1.549, 8.064, -5.282], [-1.559, 8.062, -5.279], [3.096, 5.394, -5.272], [0.006, 5.394, -5.265], [0.014, -0.006, -5.262], [1.554, 2.678, -5.281], [-0.004, 8.96, -4.677], [1.557, 0.898, -4.669], [1.554, 6.281, -4.662], [-1.558, 6.273, -4.674], [3.106, 3.588, -4.691], [0.005, 3.586, -4.686], [0.0, 8.966, -2.781], [1.553, 0.897, -2.781], [1.553, 6.276, -2.781], [-1.553, 6.276, -2.781], [3.106, 3.586, -2.781], [0.0, 3.586, -2.781], [1.553, 8.069, -2.193], [-1.553, 8.069, -2.193], [3.106, 5.38, -2.193], [0.0, 5.38, -2.193], [0.0, 0.0, -2.193], [1.553, 2.69, -2.193], [1.553, 8.069, -0.294], [-1.553, 8.069, -0.294], [3.106, 5.38, -0.294], [0.0, 5.38, -0.294], [0.0, 0.0, -0.294], [1.553, 2.69, -0.294], [0.0, 8.966, 0.294], [1.553, 0.897, 0.294], [1.553, 6.276, 0.294], [-1.553, 6.276, 0.294], [3.106, 3.586, 0.294], [0.0, 3.586, 0.294], [0.0, 8.966, 2.193], [1.553, 0.897, 2.193], [1.553, 6.276, 2.193], [-1.553, 6.276, 2.193], [3.106, 3.586, 2.193], [0.0, 3.586, 2.193], [1.553, 8.069, 2.781], [-1.553, 8.069, 2.781], [3.106, 5.38, 2.781], [0.0, 5.38, 2.781], [0.0, 0.0, 2.781], [1.553, 2.69, 2.781], [1.551, 8.068, 4.673], [-1.555, 8.073, 4.677], [3.104, 5.379, 4.679], [-0.002, 5.377, 4.676], [0.002, 0.004, 4.676], [1.551, 2.691, 4.681], [0.002, 8.97, 5.266], [1.552, 0.9, 5.283], [1.548, 6.276, 5.274], [-1.556, 6.277, 5.265], [3.107, 3.585, 5.274], [-0.004, 3.585, 5.281], [3.106, 3.585, 7.17], [0.008, 8.972, 7.154], [-1.557, 6.276, 7.154], [1.539, 6.272, 7.17], [-0.012, 3.584, 7.184], [1.556, 0.906, 7.184], [-1.537, 8.069, 7.746], [1.554, 2.704, 7.776], [-0.02, 5.381, 7.767], [3.085, 5.373, 7.768], [1.553, 8.071, 7.76], [0.004, 10.756, 7.777], [-1.52, 8.071, 9.626], [1.575, 2.722, 9.678], [-0.051, 5.374, 9.665], [3.055, 5.344, 9.665], [1.541, 8.062, 9.651], [-4.645, 8.069, 9.68], [1.609, 0.91, 10.199], [-0.05, 3.568, 10.226], [-1.592, 6.303, 10.283], [1.484, 6.281, 10.259], [3.148, 3.585, 10.341], [0.024, 8.944, 10.309], [1.802, 1.031, 12.043], [-0.363, 3.466, 12.077], [-1.672, 6.316, 12.176], [1.303, 6.18, 12.164], [3.527, 3.671, 12.406], [0.113, 8.998, 12.221], [-3.306, 7.517, 12.639], [0.442, 1.979, 12.543], [-0.152, 5.17, 12.431], [3.249, 1.921, 12.49], [2.743, 5.266, 12.472], [-2.881, 5.133, 12.706], [-0.754, 7.61, 12.953], [3.83, 3.425, 14.412], [0.888, 6.393, 14.568], [0.534, 8.968, 15.543], [-2.363, 5.231, 14.944], [-1.08, 3.722, 14.585], [-0.917, 7.149, 15.03], [0.378, 4.665, 15.181], [-4.121, 8.065, 15.397], [2.358, 3.666, 15.613], [-2.383, 8.365, 15.684], [-0.33, 6.87, 16.906], [2.136, 2.672, 17.205], [-2.212, 4.982, 16.847], [0.15, 0.772, 16.975], [0.76, 8.34, 17.674], [3.156, 4.339, 17.741], [-2.674, 8.91, 17.742], [-0.298, 4.981, 17.556], [-2.848, 7.142, 18.449], [-0.49, 3.202, 18.367], [-0.852, 9.053, 18.497], [1.486, 5.121, 18.402], [1.352, 7.693, 19.45], [3.7, 3.588, 19.602], [-0.649, 5.796, 19.452], [1.698, 1.663, 19.544], [-2.266, 6.502, 20.255], [0.049, 2.509, 20.227], [-1.112, 9.849, 20.3], [1.209, 5.904, 20.183], [-1.253, 8.063, 21.066], [1.052, 4.116, 20.917], [-3.862, 7.32, 21.011], [-1.617, 3.241, 21.009]]}}, {"contact_face": "(100)", "contact_strains_percent": [6.4, -3.7], "area_angstrom2": 58.5, "formula": "Al72N63O49Os19", "electron_barrier_eV": 2.04, "hole_barrier_eV": 3.57, "interface_energy_J_per_m2": -3.98, "rough_electron_barrier_at_the_opposite_face_eV": 4.62, "k_mesh": [6, 4, 1], "largest_force_eV_per_angstrom": 0.055, "relaxation_settled": true, "thickest_mixed_layer_angstrom": 2.9, "contact_atoms": 68, "contact_atoms_over_3.6_angstrom_from_the_semiconductors": 29, "structure_from_the_learned_potential": {"lattice_angstrom": [[4.659, 2.69, 0.0], [-7.765, 8.069, 0.0], [-2.788, 2.328, 37.65]], "species": ["O", "O", "O", "O", "O", "O", "O", "O", "Os", "Os", "Os", "Al", "O", "O", "O", "O", "O", "O", "O", "O", "Al", "Al", "Al", "Al", "Al", "Al", "Al", "N", "N", "N", "N", "N", "N", "N", "Al", "Al", "Al", "Al", "Al", "Al", "Al", "N", "N", "N", "N", "N", "N", "N", "Al", "Al", "Al", "Al", "Al", "Al", "Al", "N", "N", "N", "N", "N", "N", "N", "Al", "Al", "Al", "Al", "Al", "Al", "Al", "N", "N", "N", "N", "N", "N", "N", "Al", "Al", "Al", "Al", "Al", "Al", "Al", "N", "N", "N", "N", "N", "N", "N", "Al", "Al", "Al", "Al", "Al", "Al", "Al", "N", "N", "N", "N", "N", "N", "N", "Al", "Al", "Al", "Al", "Al", "Al", "Al", "N", "N", "N", "N", "N", "N", "N", "Al", "Al", "Al", "Al", "Al", "Al", "Al", "N", "N", "N", "N", "N", "N", "N", "Al", "Al", "Al", "Al", "Al", "Al", "Al", "N", "N", "N", "N", "N", "N", "N", "Al", "Al", "Al", "Al", "Al", "Al", "O", "O", "O", "Al", "O", "O", "O", "O", "O", "O", "O", "O", "Al", "Os", "O", "Os", "Os", "O", "O", "Os", "O", "O", "O", "Os", "Os", "Os", "Os", "O", "O", "O", "O", "O", "O", "O", "O", "Os", "Os", "Os", "Os", "O", "O", "O", "O", "O", "O", "O", "O", "Os", "Os", "Os", "Os"], "cartesian_positions_angstrom": [[-0.725, 1.201, -14.609], [-5.485, 8.033, -14.572], [0.883, 5.376, -14.507], [-2.278, 6.615, -14.471], [-4.986, 5.523, -14.102], [-1.116, 3.692, -14.051], [1.598, 2.615, -14.066], [-3.185, 9.346, -13.98], [-5.976, 6.771, -13.175], [3.382, 2.721, -13.164], [0.439, 3.995, -13.135], [-1.907, 6.279, -12.734], [2.201, 4.204, -12.394], [-7.297, 8.017, -12.163], [-0.352, 5.455, -12.069], [-4.756, 7.42, -12.037], [-3.058, 5.306, -11.981], [-1.759, 7.918, -11.968], [0.002, 2.697, -11.788], [2.773, 1.815, -11.653], [1.544, 2.633, -10.41], [-1.416, 2.686, -10.371], [-4.712, 8.115, -10.331], [-3.119, 10.722, -10.332], [-3.122, 5.366, -10.26], [-0.003, 5.406, -10.237], [-1.575, 8.066, -10.17], [-3.045, 3.547, -9.739], [3.121, 3.608, -9.738], [-3.145, 8.955, -9.676], [-4.677, 6.282, -9.645], [1.491, 0.871, -9.651], [-1.554, 6.279, -9.627], [0.046, 3.644, -9.607], [3.105, 3.59, -7.828], [-3.078, 3.57, -7.814], [1.532, 0.894, -7.783], [-4.665, 6.283, -7.766], [-3.133, 8.972, -7.774], [0.02, 3.593, -7.752], [-1.551, 6.274, -7.75], [-3.108, 5.363, -7.18], [-1.542, 2.684, -7.176], [-1.57, 8.076, -7.17], [1.568, 2.689, -7.172], [4.64, 2.691, -7.171], [0.018, 5.395, -7.165], [-4.673, 8.07, -7.162], [-4.664, 8.07, -5.274], [-3.106, 5.372, -5.282], [-1.559, 8.073, -5.276], [-1.551, 2.686, -5.282], [0.008, 5.384, -5.275], [-0.007, 0.002, -5.281], [1.561, 2.689, -5.281], [1.548, 0.896, -4.676], [-4.659, 6.273, -4.679], [-3.11, 8.967, -4.674], [-3.101, 3.585, -4.673], [-1.554, 6.276, -4.682], [3.105, 3.587, -4.671], [0.003, 3.586, -4.682], [1.553, 0.897, -2.781], [-4.659, 6.276, -2.781], [-3.106, 8.966, -2.781], [-3.106, 3.586, -2.781], [-1.553, 6.276, -2.781], [3.106, 3.586, -2.781], [0.0, 3.586, -2.781], [-4.659, 8.069, -2.193], [-3.106, 5.38, -2.193], [-1.553, 8.069, -2.193], [-1.553, 2.69, -2.193], [0.0, 5.38, -2.193], [0.0, 0.0, -2.193], [1.553, 2.69, -2.193], [-4.659, 8.069, -0.294], [-3.106, 5.38, -0.294], [-1.553, 8.069, -0.294], [-1.553, 2.69, -0.294], [0.0, 5.38, -0.294], [0.0, 0.0, -0.294], [1.553, 2.69, -0.294], [1.553, 0.897, 0.294], [-4.659, 6.276, 0.294], [-3.106, 8.966, 0.294], [-3.106, 3.586, 0.294], [-1.553, 6.276, 0.294], [3.106, 3.586, 0.294], [0.0, 3.586, 0.294], [1.553, 0.897, 2.193], [-4.659, 6.276, 2.193], [-3.106, 8.966, 2.193], [-3.106, 3.586, 2.193], [-1.553, 6.276, 2.193], [3.106, 3.586, 2.193], [0.0, 3.586, 2.193], [-4.659, 8.069, 2.781], [-3.106, 5.38, 2.781], [-1.553, 8.069, 2.781], [-1.553, 2.69, 2.781], [0.0, 5.38, 2.781], [0.0, 0.0, 2.781], [1.553, 2.69, 2.781], [-4.657, 8.067, 4.68], [-3.103, 5.375, 4.677], [-1.548, 8.068, 4.674], [-1.554, 2.695, 4.678], [0.004, 5.38, 4.679], [0.0, -0.0, 4.67], [1.548, 2.692, 4.671], [1.549, 0.9, 5.266], [-4.654, 6.267, 5.281], [-3.099, 8.966, 5.27], [-3.107, 3.587, 5.299], [-1.551, 6.273, 5.277], [3.102, 3.589, 5.261], [-0.003, 3.59, 5.288], [3.098, 3.59, 7.14], [1.541, 0.906, 7.152], [-1.546, 6.273, 7.162], [-3.1, 8.967, 7.158], [-4.647, 6.262, 7.173], [-0.004, 3.59, 7.183], [-3.102, 3.588, 7.202], [-4.666, 8.068, 7.718], [4.64, 2.698, 7.75], [1.558, 2.699, 7.77], [-1.549, 8.056, 7.785], [-1.55, 2.674, 7.787], [-0.009, 5.384, 7.814], [-3.079, 5.387, 7.815], [-4.672, 8.074, 9.573], [4.597, 2.711, 9.629], [1.571, 2.708, 9.656], [-1.551, 8.06, 9.668], [-1.546, 2.637, 9.676], [-0.006, 5.374, 9.704], [-3.052, 5.398, 9.713], [-3.134, 8.976, 10.181], [1.527, 0.886, 10.179], [-4.64, 6.3, 10.21], [-3.078, 3.582, 10.255], [-0.002, 3.554, 10.27], [3.08, 3.571, 10.401], [-1.515, 6.301, 10.478], [-6.259, 8.922, 12.001], [-3.188, 9.018, 12.024], [-4.741, 6.35, 12.045], [-3.105, 3.474, 12.088], [-0.005, 3.488, 12.127], [-1.049, 6.596, 12.396], [-4.702, 8.109, 12.404], [-1.662, 8.391, 12.513], [-7.738, 8.055, 12.52], [3.076, 3.572, 12.547], [-1.564, 2.727, 12.592], [0.18, 5.145, 12.603], [1.49, 2.539, 12.607], [-4.056, 4.846, 12.622], [-2.099, 6.195, 13.752], [3.139, 3.499, 14.443], [-4.231, 8.62, 14.78], [-0.247, 3.456, 14.893], [2.764, 2.017, 15.305], [-2.285, 6.211, 15.575], [1.204, 1.335, 15.869], [-0.691, 1.936, 16.032], [-4.183, 7.402, 16.225], [2.071, 5.23, 16.368], [-0.548, 6.348, 16.442], [0.289, 4.324, 16.442], [-5.835, 6.562, 16.875], [3.373, 2.647, 16.883], [-2.817, 5.095, 17.042], [-1.678, 3.654, 17.792], [1.374, 2.418, 17.683], [-4.717, 5.087, 17.775], [-3.198, 9.025, 17.735], [1.044, 6.31, 18.668], [-0.413, 2.304, 18.691], [-1.95, 7.676, 18.59], [-5.026, 8.981, 18.595], [-1.218, 4.902, 19.227], [1.873, 3.574, 19.177], [-4.288, 6.331, 19.22], [-2.714, 10.354, 19.163], [-2.425, 6.408, 20.025], [0.65, 5.0, 20.039], [-5.522, 7.757, 20.031], [-0.889, 0.963, 20.02], [-2.145, 2.388, 20.831], [0.954, 1.064, 20.869], [-0.569, 6.479, 20.872], [-3.641, 7.851, 20.906], [-2.886, 5.091, 21.358], [0.201, 3.729, 21.407], [-5.969, 6.526, 21.464], [3.239, 2.395, 21.387], [-1.684, 3.668, 22.198], [1.416, 2.311, 22.263], [-4.729, 5.064, 22.264], [-3.197, 9.127, 22.316]]}, "structure_relaxed_in_r2scan": {"lattice_angstrom": [[4.659, 2.69, 0.0], [-7.765, 8.069, 0.0], [-2.806, 2.259, 37.578]], "species": ["O", "O", "O", "O", "O", "O", "O", "O", "Os", "Os", "Os", "Al", "O", "O", "O", "O", "O", "O", "O", "O", "Al", "Al", "Al", "Al", "Al", "Al", "Al", "N", "N", "N", "N", "N", "N", "N", "Al", "Al", "Al", "Al", "Al", "Al", "Al", "N", "N", "N", "N", "N", "N", "N", "Al", "Al", "Al", "Al", "Al", "Al", "Al", "N", "N", "N", "N", "N", "N", "N", "Al", "Al", "Al", "Al", "Al", "Al", "Al", "N", "N", "N", "N", "N", "N", "N", "Al", "Al", "Al", "Al", "Al", "Al", "Al", "N", "N", "N", "N", "N", "N", "N", "Al", "Al", "Al", "Al", "Al", "Al", "Al", "N", "N", "N", "N", "N", "N", "N", "Al", "Al", "Al", "Al", "Al", "Al", "Al", "N", "N", "N", "N", "N", "N", "N", "Al", "Al", "Al", "Al", "Al", "Al", "Al", "N", "N", "N", "N", "N", "N", "N", "Al", "Al", "Al", "Al", "Al", "Al", "Al", "N", "N", "N", "N", "N", "N", "N", "Al", "Al", "Al", "Al", "Al", "Al", "O", "O", "O", "Al", "O", "O", "O", "O", "O", "O", "O", "O", "Al", "Os", "O", "Os", "Os", "O", "O", "Os", "O", "O", "O", "Os", "Os", "Os", "Os", "O", "O", "O", "O", "O", "O", "O", "O", "Os", "Os", "Os", "Os", "O", "O", "O", "O", "O", "O", "O", "O", "Os", "Os", "Os", "Os"], "cartesian_positions_angstrom": [[-0.749, 1.267, -14.56], [-5.512, 8.093, -14.52], [0.857, 5.427, -14.477], [-2.283, 6.672, -14.441], [-4.982, 5.586, -14.084], [-1.151, 3.765, -14.029], [1.596, 2.694, -14.042], [-3.198, 9.399, -13.937], [-5.988, 6.823, -13.136], [3.38, 2.76, -13.132], [0.429, 4.046, -13.111], [-1.917, 6.313, -12.707], [2.198, 4.25, -12.329], [-7.312, 8.069, -12.141], [-0.356, 5.486, -12.052], [-4.768, 7.434, -11.989], [-3.063, 5.317, -11.975], [-1.764, 7.941, -11.953], [-0.022, 2.728, -11.803], [2.727, 1.833, -11.683], [1.54, 2.639, -10.401], [-1.445, 2.67, -10.394], [-4.702, 8.105, -10.277], [-3.098, 10.738, -10.298], [-3.125, 5.36, -10.254], [-0.008, 5.41, -10.224], [-1.576, 8.064, -10.161], [-3.049, 3.545, -9.735], [3.125, 3.595, -9.736], [-3.138, 8.964, -9.67], [-4.676, 6.275, -9.631], [1.506, 0.879, -9.636], [-1.561, 6.28, -9.622], [0.036, 3.639, -9.626], [3.104, 3.592, -7.824], [-3.078, 3.569, -7.811], [1.535, 0.899, -7.768], [-4.663, 6.278, -7.752], [-3.128, 8.975, -7.764], [0.014, 3.591, -7.761], [-1.553, 6.273, -7.744], [-3.106, 5.362, -7.174], [-1.541, 2.684, -7.176], [-1.569, 8.075, -7.163], [1.566, 2.694, -7.172], [4.642, 2.693, -7.167], [0.016, 5.392, -7.167], [-4.67, 8.071, -7.159], [-4.663, 8.071, -5.273], [-3.106, 5.371, -5.28], [-1.56, 8.072, -5.273], [-1.551, 2.686, -5.284], [0.008, 5.383, -5.278], [-0.008, 0.004, -5.279], [1.559, 2.693, -5.282], [1.549, 0.898, -4.672], [-4.659, 6.274, -4.673], [-3.11, 8.969, -4.668], [-3.101, 3.584, -4.668], [-1.553, 6.275, -4.675], [3.105, 3.589, -4.666], [0.001, 3.587, -4.675], [1.553, 0.897, -2.781], [-4.659, 6.276, -2.781], [-3.106, 8.966, -2.781], [-3.106, 3.586, -2.781], [-1.553, 6.276, -2.781], [3.106, 3.586, -2.781], [0.0, 3.586, -2.781], [-4.659, 8.069, -2.193], [-3.106, 5.38, -2.193], [-1.553, 8.069, -2.193], [-1.553, 2.69, -2.193], [0.0, 5.38, -2.193], [0.0, 0.0, -2.193], [1.553, 2.69, -2.193], [-4.659, 8.069, -0.294], [-3.106, 5.38, -0.294], [-1.553, 8.069, -0.294], [-1.553, 2.69, -0.294], [0.0, 5.38, -0.294], [0.0, 0.0, -0.294], [1.553, 2.69, -0.294], [1.553, 0.897, 0.294], [-4.659, 6.276, 0.294], [-3.106, 8.966, 0.294], [-3.106, 3.586, 0.294], [-1.553, 6.276, 0.294], [3.106, 3.586, 0.294], [0.0, 3.586, 0.294], [1.553, 0.897, 2.193], [-4.659, 6.276, 2.193], [-3.106, 8.966, 2.193], [-3.106, 3.586, 2.193], [-1.553, 6.276, 2.193], [3.106, 3.586, 2.193], [0.0, 3.586, 2.193], [-4.659, 8.069, 2.781], [-3.106, 5.38, 2.781], [-1.553, 8.069, 2.781], [-1.553, 2.69, 2.781], [0.0, 5.38, 2.781], [0.0, 0.0, 2.781], [1.553, 2.69, 2.781], [-4.657, 8.067, 4.676], [-3.104, 5.376, 4.674], [-1.548, 8.068, 4.67], [-1.555, 2.695, 4.675], [0.004, 5.381, 4.675], [0.0, 0.0, 4.667], [1.549, 2.693, 4.669], [1.551, 0.9, 5.268], [-4.654, 6.268, 5.284], [-3.098, 8.965, 5.272], [-3.107, 3.587, 5.302], [-1.55, 6.274, 5.28], [3.103, 3.589, 5.263], [-0.002, 3.591, 5.288], [3.1, 3.59, 7.143], [1.543, 0.906, 7.154], [-1.544, 6.274, 7.166], [-3.1, 8.966, 7.158], [-4.647, 6.264, 7.176], [-0.003, 3.591, 7.183], [-3.1, 3.587, 7.204], [-4.664, 8.069, 7.719], [4.644, 2.696, 7.745], [1.558, 2.7, 7.764], [-1.548, 8.057, 7.784], [-1.547, 2.676, 7.783], [-0.007, 5.384, 7.815], [-3.078, 5.388, 7.809], [-4.67, 8.076, 9.581], [4.599, 2.71, 9.631], [1.57, 2.71, 9.657], [-1.553, 8.06, 9.677], [-1.54, 2.641, 9.68], [-0.004, 5.372, 9.716], [-3.052, 5.398, 9.713], [-3.134, 8.977, 10.183], [1.529, 0.888, 10.167], [-4.639, 6.299, 10.201], [-3.073, 3.587, 10.244], [0.002, 3.555, 10.27], [3.083, 3.572, 10.369], [-1.514, 6.3, 10.471], [-6.26, 8.921, 11.996], [-3.192, 9.014, 12.042], [-4.744, 6.346, 12.045], [-3.094, 3.49, 12.09], [0.005, 3.49, 12.151], [-1.041, 6.592, 12.417], [-4.71, 8.1, 12.372], [-1.663, 8.375, 12.491], [-7.742, 8.058, 12.483], [3.079, 3.576, 12.561], [-1.56, 2.72, 12.54], [0.19, 5.158, 12.557], [1.503, 2.539, 12.565], [-4.041, 4.859, 12.605], [-2.036, 6.167, 13.793], [3.138, 3.508, 14.403], [-4.221, 8.678, 14.735], [-0.242, 3.482, 14.822], [2.762, 2.06, 15.305], [-2.308, 6.186, 15.606], [1.221, 1.381, 15.872], [-0.704, 1.941, 16.037], [-4.191, 7.424, 16.141], [2.042, 5.25, 16.333], [-0.507, 6.321, 16.411], [0.218, 4.384, 16.347], [-5.77, 6.568, 16.867], [3.325, 2.681, 16.89], [-2.843, 5.11, 17.09], [-1.721, 3.628, 17.768], [1.326, 2.447, 17.665], [-4.734, 5.072, 17.782], [-3.235, 9.011, 17.729], [0.995, 6.274, 18.659], [-0.453, 2.293, 18.707], [-1.974, 7.67, 18.569], [-5.043, 8.968, 18.596], [-1.245, 4.9, 19.194], [1.836, 3.561, 19.172], [-4.292, 6.329, 19.2], [-2.742, 10.337, 19.13], [-2.441, 6.4, 20.003], [0.625, 4.978, 20.021], [-5.535, 7.747, 19.992], [-0.928, 0.946, 20.003], [-2.186, 2.368, 20.832], [0.926, 1.052, 20.838], [-0.584, 6.462, 20.848], [-3.651, 7.846, 20.872], [-2.923, 5.095, 21.336], [0.164, 3.708, 21.388], [-6.003, 6.522, 21.423], [3.214, 2.38, 21.368], [-1.719, 3.662, 22.193], [1.38, 2.294, 22.237], [-4.782, 5.065, 22.236], [-3.232, 9.119, 22.283]]}}], "notes_on_the_results": {"notes": ["in all of its cells the two crystals have mixed, so the interface isn't abrupt: the barrier there is that of the mixed layer found, and not of the contact's own crystal and face, and the interface energy includes the heat of that reaction, as far as this thin cell and short search let it go", "the search could add or remove atoms at the chemical potentials given, as if from a reservoir, and the interface energy includes what that gained; had the two crystals been their only source, with pure elements left over, the same cells would give −0.45 J/m², or less if those elements reacted in turn"]}, "run_times": ["structure search with the learned potential PET-MAD, 2 runs (172 to 203 atoms): 931 to 1,398 s each on 16 vCPUs (AMD EPYC).", "r²SCAN relaxation in our DFT code, 2 runs (172 to 203 atoms): 815 to 1,515 s each on 16 vCPUs (Intel Xeon).", "r²SCAN single point in our DFT code (172 atoms): 1,153 s on 16 vCPUs (Intel Xeon).", "r²SCAN single point in our DFT code (203 atoms): 670 s on 16 vCPUs (Intel Xeon)."]}